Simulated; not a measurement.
{"what": "One Ar atom of 75 eV hits bare W(110), along the normal, as an ion from a plasma would", "aimed_at": "point 1 of an evenly scattered sequence", "series": "Other records change one of the energy, the projectile, the angle, the aim and the surface.", "method": "Born–Oppenheimer dynamics on r²SCAN forces from plane-wave PAW DFT in VASP, at a cutoff of 400 eV, with the PAW files W_sv_GW and Ar_GW, the Γ point, Gaussian smearing of 0.2 eV and no dipole correction. Our script moved the atoms by velocity Verlet, with a varying time step. The slab was relaxed in r²SCAN, to forces of 0.03 eV/Å, and starts at rest, with no thermal or zero-point motion. The Ar arrives as a neutral atom with 75 eV far from the surface, and stands for an ion that has been neutralised on its way in. The atoms at the slab's back are on weak springs, with friction and a mass of at least 16 daltons, so that they take up the shock as a deep solid would. Atoms over 5.4 Å to the side of the first contact have a weaker friction, which takes up what would have spread sideways, unless the projectile has touched them or they're off their sites. Spin-polarised states are tried as atoms come loose, but only for H and for those with two or more unpaired electrons when free, and not always for fast ones, which can be taken out from 1 Å beyond a bond's length. If a trial's state is lower, and the atom or group that gains the moment is loose, that gets the difference back as motion, having been pulled back by too high a state. Otherwise the difference is lost. Whatever comes clear of the slab is taken out of the cell, and its energy is corrected for the rest of its way by calculating it and the slab apart. The run ends 60 fs after the last atom had 1 eV or was on its way out, or at a limit of time or steps. It goes on for up to 510 fs after the hardest collision while a halogen, or a projectile heavier than He, is driven in and most of the energy is potential, since it may then rebound. If a bond has changed, an atom other than H is over 2 Å from its place, or the slab has gained or lost an atom, it's then relaxed with its back held, which is a sudden quench.", "surface": "The slab was cut from the bulk crystal, with 5 atomic layers. The lowest 2 are held at the bulk's places. For this impact it was repeated sideways, to 2.17 times the area. The cell is W₁₃₀, over 184 Å², and 8.9 Å thick. Here only 26 atoms count as its back, and the rest are free.", "known_errors": "This is one trajectory, and no yield or mean. The first collision changes smoothly with the aim and the energy, but what leaves and what damage stays can change wholly with a shift of a few tenths of an Å, as a real surface's vibrations would bring. The surface is undamaged, where one under a plasma is soon disordered. The electrons stay in their ground state, so an ion's neutralisation energy and any heating of the electrons are left out. Along the part of its path that lies no more than 1 Å outside the slab, Lindhard and Scharff's formula puts the projectile's loss to them at 2.7 eV (4% of its energy), which is only a rough guide for so slow an atom. The usual cells' sizes and frictions were tested with the learned potential NEP89 and a ZBL repulsion, on 780 impacts of Ar at 25 to 75 eV on 13 surfaces, against cells of about 800 to 1,500 atoms, which for the amorphous ones were wider but no deeper. The projectile's fate was the same in 97%, and the energy that it kept differed by a mean 0.4% of the impact's. Where either cell lost an atom off its top, both lost as many in about 70%. The counts of broken bonds differed by 28% of their mean. In r²SCAN this method passed our check against measured scattering and trapping of noble gases on Pt and W, which doesn't test damage or sputtering. For Xe of 4 to 14 eV on Pt(111), the 89 of 96 trajectories that left at the measured angles lost a mean 47% of their energy, against 53% measured at 800 K (Rettner, Barker and Bethune, Phys. Rev. Lett. 67, 2183 (1991), read off a later replot). Their mean error was 11% of the loss, and 34% of its larger changes, of which 94% had the right sign. That met the mark that we had set beforehand. Of He atoms of 8, 15 and 25 eV on W(100), in a narrower cell of 64 atoms with the c(2×2) reconstruction, 0 of 32, 4 of 32, 9 of 32 weren't reflected, which a thin slab and a short run overstate, against 1%, 6%, 20% measured (van Gorkum and Kornelsen, Radiat. Eff. 52, 25 (1980)). That met the mark that we had set beforehand.", "doubts": ["Some of these results are doubtful; see the notes after them."], "depths": "Depths count down from the host's top, which is the highest atom of its own elements in the slab at rest, outside any loose molecule, and are negative above that. Bonds are judged by distance.", "first_atoms_near_the_line_of_flight_in_r²SCAN": [{"atom": "W", "depth_Å": 0.0, "off_the_line_by_Å": 0.87, "bonded_to": "10 W", "its_shortest_bond_Å": 2.67, "Bader_charge_e": -0.06}, {"atom": "W", "depth_Å": 2.15, "off_the_line_by_Å": 0.84, "bonded_to": "14 W", "its_shortest_bond_Å": 2.67, "Bader_charge_e": 0.05}, {"atom": "W", "depth_Å": 4.4, "off_the_line_by_Å": 0.87, "bonded_to": "14 W", "its_shortest_bond_Å": 2.74, "Bader_charge_e": 0.01}, {"atom": "W", "depth_Å": 6.64, "off_the_line_by_Å": 0.84, "bonded_to": "14 W", "its_shortest_bond_Å": 2.67, "Bader_charge_e": 0.05}], "outcome_in_r²SCAN": "The Ar is reflected, and keeps 25.17 eV (33.6% of its energy). Nothing else leaves within 700 fs. Once relaxed, atoms of the slab that have moved by over 1 Å: 2 W (the deepest began level with the host's top), of which 1 took a like atom's place. The furthest move is 2.89 Å. Bonds between its remaining atoms that are broken: 11 W–W. New ones: 6 W–W (2.63 to 3.13 Å).", "the_trajectory_in_r²SCAN": {"fs": 700, "steps": 183, "the_projectile's_greatest_depth_Å": -0.42, "its_closest_approaches_Å": {"W": 1.36}, "what_came_clear": [{"what": "Ar", "through": "the top", "clear_after_fs": 78, "kinetic_energy_far_away_eV": 25.17, "degrees_from_the_normal": 26, "turned_by_degrees": 154, "cost_of_the_rest_of_its_way_when_taken_out_eV": 0.04}], "greatest_kinetic_energy_of_one_of_the_slab's_atoms_eV": {"W": {"in_the_trajectory": 17.5, "from_a_head-on_collision_of_two_free_atoms": 43.99}}, "where_the_energy_is_at_the_end_eV": {"the_motion_of_all_that_left": 25.17, "the_motion_of_all_that_stayed": 6.33, "potential_energy": 10.76, "taken_up_by_friction": 32.91, "lost_by_the_total's_error": -0.18}, "some_steps": {"columns": ["fs", "the projectile's depth, Å", "its kinetic energy, eV", "its nearest atom, Å", "the slab's kinetic energy, eV", "the potential energy, eV"], "rows": [[0.7, -4.17, 75.02, "W 4.26", 0.0, -0.03], [4.1, -3.52, 74.98, "W 3.63", 0.0, 0.0], [7.5, -2.87, 74.76, "W 3.00", 0.0, 0.21], [10.9, -2.22, 73.69, "W 2.39", 0.0, 1.29], [14.4, -1.57, 66.67, "W 1.80", 0.03, 8.2], [18.4, -0.95, 34.54, "W 1.37", 2.86, 37.85], [19.4, -0.84, 29.87, "W 1.36", 5.54, 39.91], [23.3, -0.59, 39.81, "W 1.71", 16.37, 18.54], [36.4, -0.61, 14.64, "W 1.68", 35.47, 24.77], [49.6, -1.71, 24.14, "W 2.57", 32.92, 17.94], [61.5, -2.88, 25.11, "W 3.34", 26.73, 23.16], [73.3, -4.05, 25.22, "W 4.29", 25.72, 24.0], [113.4, null, null, null, 16.71, 30.6], [700.0, null, null, null, 6.33, 10.76]]}}, "the_hardest_collision": {"about": "The step with the greatest force on the projectile, before anything had left. Its potential energy counts from the slab at rest and the projectile far away, and is a single point in each method on r²SCAN's structures. ", "fs": 19.4, "depth_Å": -0.84, "nearest_atom": "W", "distance_Å": 1.36, "r²SCAN_force_eV_per_Å": 140.7, "the_projectile's_kinetic_energy_eV": 29.87, "potential_energy_eV": {"r²SCAN": 39.91, "r²SCAN+rVV10": 39.7, "PBEsol": 38.62, "RPBE": 40.86}, "the_methods'_spread": "2.24 eV, which is 3% of the impact's energy"}, "afterwards": {"about": "The slab was relaxed in r²SCAN to forces of 0.04 eV/Å, which can leave a few tenths of an eV of strain. The lasting energy is that of this slab, and of each atom or group that was taken out, relaxed and at rest, over the untouched slab's and the free projectile's. The other methods' are single points on r²SCAN's structures. One k-point couples the damage to its periodic images, so each method's value includes +0.20 eV, by which a shifted 2×2 mesh changes r²SCAN's on the same structures.", "lasting_energy_eV (negative is downhill)": {"r²SCAN": 3.5, "r²SCAN+rVV10": 3.62, "PBEsol": 3.42, "RPBE": 3.08}, "methods_on_its_sign": "they agree", "starting_places_with_no_like_atom_within_1_Å": "1 W", "the_furthest_moves_of_over_1_Å": ["W from 4.66 -0.64 0.00 to 5.61 -2.67 1.83", "W from 2.27 0.71 0.00 to 4.81 -0.67 0.10"]}, "starting_structure": {"about": "36 atoms at and beneath the first contact, relaxed in r²SCAN. All places are in Cartesian Å, with x and y from the aim, and z from the host's top. The line of flight crosses x = y = 0 at z = 2.00.", "cell": [[8.579, -10.784, 0.0], [13.821, 4.044, 0.0], [0.0, 0.0, 22.9]], "atoms": ["W -0.59 -0.64 0.00", "W -0.11 2.05 0.00", "W 2.27 0.71 0.00", "W 1.80 -1.99 0.00", "W -2.97 0.70 0.00", "W -1.06 -3.34 0.00", "W -3.45 -1.99 0.00", "W -2.49 3.40 0.00", "W 2.75 3.40 0.00", "W 4.66 -0.64 0.00", "W 0.37 4.75 0.00", "W 1.32 -4.69 0.00", "W 4.18 -3.34 0.00", "W 5.13 2.05 0.00", "W -5.35 2.05 0.00", "W -5.83 -0.64 0.00", "W 0.84 0.03 -2.15", "W -1.54 1.38 -2.15", "W -2.02 -1.32 -2.15", "W 0.37 -2.67 -2.15", "W 1.32 2.73 -2.15", "W 3.23 -1.32 -2.15", "W 3.70 1.38 -2.15", "W -1.06 4.07 -2.15", "W -4.40 0.03 -2.15", "W -2.49 -4.01 -2.15", "W -3.92 2.73 -2.15", "W 2.75 -4.01 -2.15", "W -0.11 -5.36 -2.15", "W -0.59 -0.64 -4.40", "W -0.11 2.05 -4.40", "W 2.27 0.70 -4.40", "W 1.80 -1.99 -4.40", "W -2.97 0.70 -4.40", "W -1.06 -3.34 -4.40", "W -3.45 -1.99 -4.40"]}, "notes_on_the_results": {"doubts": ["The run reached its limit of time at 700 fs, so more might yet have happened."]}, "run_times": ["r²SCAN relaxation in VASP, 2 runs (130 atoms): 6,508 to 8,967 s each on 32 vCPUs (AMD EPYC).", "single points of a free atom or molecule in VASP, in several spin states (r²SCAN) (1 atoms): 32 s on 16 vCPUs (AMD EPYC).", "a leg of a r²SCAN trajectory in VASP, 4 runs (131 atoms): 12,244 to 18,796 s each on 32 vCPUs (AMD EPYC).", "single points in VASP (r²SCAN, r²SCAN+rVV10, PBEsol, RPBE), 3 runs (130 to 131 atoms): 1,557 to 5,534 s each on 32 vCPUs (AMD EPYC, Intel Xeon).", "single points of a free atom or molecule in VASP, in several spin states (r²SCAN, r²SCAN+rVV10, PBEsol, RPBE) (1 atoms): 54 s on 16 vCPUs (AMD EPYC).", "r²SCAN relaxation in VASP, after an impact (130 atoms): 3,545 s on 32 vCPUs (Intel Xeon).", "single point in VASP (r²SCAN), 2 runs (130 atoms): 2,541 to 4,326 s each on 32 vCPUs (AMD EPYC, Intel Xeon).", "r²SCAN single point in VASP, with Bader's charges by critic2 (130 atoms): 938 s on 32 vCPUs (AMD EPYC)."]}